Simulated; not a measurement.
{"formula": "MgAlCrS4", "space_group": "Imma", "property": "magnetocrystalline anisotropy and orbital moments", "method": {"name": "r²SCAN with spin–orbit coupling, in the projected form, by second variation, without the spins' canting", "program": "dft", "known_error": "On insulators with first-row d³ or high-spin d⁵ ions in our tests, it missed the measured anisotropy by up to 0.35 meV per magnetic atom. On eight of those in the DFT code, second variation missed by up to 0.13 meV, which was half of that crystal's measured value, and gave the wrong sign for one with a tiny anisotropy. r²SCAN has no unique form for spins that can tilt. On 60 random magnets with small cells, in the DFT code but with older PAW data and coarser k-meshes, the spin–orbit part in its multicollinear form, which we trust less, differed from the projected form's by a median of 21%, and had the other sign for 6."}, "notes": ["The anisotropy is for 0 K, and includes the dipolar energy. We haven't tested the orbital moments against measurements.", "An element's sites are numbered as they come in the structure.", "The remaining notes are on the crystal's structure and ground state.", "r²SCAN can choose the wrong magnetic order, or give one to a crystal that really has none."], "caution": "Some of these results are doubtful; see the notes after them.", "values": {"anisotropy_constant_MJ_per_m3": 0.023, "anisotropy_energy_meV_per_magnetic_atom": 0.019, "easy_axis": "b", "hard_axis": "a", "direction_is_clear_of_the_known_error": false, "orbital_moments_μB": {"spins along b": {"Cr": -0.016}, "spins along c": {"Cr": -0.017}}}, "structure": {"cell": {"a": 7.168, "b": 7.218, "c": 10.189}, "sites": [["Mg", "4e", 0, 0.25, 0.6266], ["Al", "4c", 0.25, 0.25, 0.25], ["Cr", "4a", 0, 0, 0], ["S", "8h", 0, 0.0246, 0.2379], ["S", "8i", 0.2263, 0.25, 0.013]], "relaxed_in": "r²SCAN", "starting_structure": "a calculated one from the Materials Project"}, "ground_state": {"method": "r²SCAN", "program": "dft", "energy_above_hull_meV_per_atom": 5, "magnetic_order": "antiferromagnetic"}, "notes_on_the_results": {"notes": ["In the calculated order, spins are parallel out to 3.61 Å, and opposed in all of the Cr–Cr pairs at 6.23 Å and in none at 7.17 Å. The real crystal's pattern can be another.", "Spin–orbit coupling is added to the collinear state by second variation. In r²SCAN the spin moments within atomic spheres are Cr ±2.77, S2 ±0.05 μB. Without spin–orbit coupling, and on a rough k-mesh, the gap is about 2.2 eV.", "The easiest direction comes out as b. Spins along c cost 0.0192 meV per magnetic atom more, and along a, the hardest, 0.0230. The barrier between the first two is K = 0.0234 MJ/m³. K is less than semilocal functionals usually miss by in an insulator, so which direction is easier isn't settled.", "In meV per magnetic atom, the energy along c less that along b is made of −0.023 from spin–orbit coupling in second variation and +0.043 from the dipolar fields between the atoms (without a sample's shape). Half the change in each element's spin–orbit energy is Mg +0.000, Al +0.000, Cr −0.022, S −0.002. That splits what two elements cause together equally between them, and would add up to the first part if second order were exact.", "Orbital moments are means over a site's atoms, projected on orthogonalised (Löwdin) atomic orbitals, in second variation, and positive where parallel to the atom's spin.", "The dipolar part is summed over the spin density of the run without spin–orbit coupling. It leaves out each atom's field on itself, taking an atom to be all the points that lie nearest to it. With touching spheres as the atoms, it would be +0.042 meV per magnetic atom, in place of +0.043.", "In its projected form, r²SCAN sees the spin density only along the direction that is being tested, so a tilt of the spins away from that direction has no exchange field. Symmetry lets the spins cant when they lie along some of these directions. The projected form leaves out the energy of that canting, which can exceed the whole anisotropy, and reverse its sign. Second variation in the multicollinear form, which includes canting but can also give an ion a false anisotropy, above all one of spin ½, would make the whole energy along c less that along b +0.0217 meV per magnetic atom, in place of +0.0192.", "The finest k-mesh has 192 points, with a smearing of 0.05 eV. The directions are compared by their free energies at that smearing. The PAW data and the cutoff, of 528 eV, are the defaults of the DFT code.", "The remaining notes are on the crystal's structure and ground state.", "Without a U, the gap in r²SCAN of a compound with moments on an open d shell can be several times too narrow."]}, "run_times": {"this_property": ["r²SCAN single point (28 atoms, 24 k-points, spin-polarised): 57 s on 8 vCPUs (Intel Xeon).", "NumPy and SciPy, dipolar sum over the spin density: 45 s on 8 vCPUs (Intel Xeon).", "r²SCAN single point with force-theorem magnetic anisotropy, continued from the converged state, 3 runs (28 atoms, 24 k-points, spin-polarised): from 71 s to 4.2 min (192-point k-mesh for the non-self-consistent bands) on 8 vCPUs (Intel Xeon), summing to 8.8 min.", "Together these used 84 vCPU-minutes."]}}